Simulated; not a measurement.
{"title": "SiH₄(g) + H* → SiH₃* + H₂(g), at a surface Ga atom on H-covered GaN(0001)", "sort": "exchange with a surface group", "process": "epitaxy on GaN from the vapour, or its doping, pretreatment or contamination", "equation": "SiH₄(g) + H* → SiH₃* + H₂(g)", "surface": "H-covered GaN(0001): the face that ends in Ga. Three top atoms in four bear H. The site is a surface Ga atom. In the equation, * marks a group on the surface.", "molecules": ["silane"], "series": [{"series": "exchange with a surface group, as the reaction changes (crystal: GaN; face: (0001); cover of the other sites: H; at a surface Ga atom, with one top atom in four uncovered)", "what_changes": "the reaction", "here": "SiH₄(g) + H* → SiH₃* + H₂(g)"}, {"series": "exchange with a surface group, as the crystal changes (reaction: SiH₄(g) + H* → SiH₃* + H₂(g); face: (0001); cover of the other sites: H)", "what_changes": "the crystal", "here": "GaN, at a surface Ga atom, with one top atom in four uncovered"}, {"series": "exchange with a surface group, as the face changes (reaction: SiH₄(g) + H* → SiH₃* + H₂(g); crystal: GaN; cover of the other sites: H)", "what_changes": "the face", "here": "(0001), at a surface Ga atom, with one top atom in four uncovered"}], "method": {"slab": "The slab has 8 atomic layers, and was built at the bulk's r²SCAN+rVV10 lattice constants. Its lowest two layers are held, as is the underside's ending of H on three dangling bonds in four and BF₃ on the fourth. The top's reconstruction and cover were chosen, and weren't tested against others. For this record DFT relaxed all but the 45 held atoms of the slab's 126 (Ga₄₈B₃N₄₈H₁₈F₉), in a periodic cell of 11.01 by 11.01 Å at 120° (1.05 nm²) that is 27.5 Å high.", "dft": "Plane-wave PAW DFT in our DFT code, with a cutoff of 570 eV (around which the plane waves fade out), a 2×2 mesh of k-points shifted from Γ by 0.5 and 0.5 of a step, Gaussian smearing of 0.02 eV and a dipole correction. Each gas is one molecule in a box, at the same cutoff. Structures were converged on r²SCAN+rVV10's own forces, to 0.03 eV/Å unless a doubt says otherwise, by our optimiser, in which a learned potential only chooses the next point. Each energy is then a single point with a search for lower electronic states, magnetic ones included. The values in HSE06-D3(BJ), rev-vdW-DF2, RPBE and ωB97M-V are such single points on r²SCAN+rVV10's structures, and not those methods' own minima or saddles. RPBE has no dispersion term, so can put a state that dispersion binds, as it does a large adsorbed molecule, far too high.", "search": "Paths were searched with the potential PET-MAD (PET-MAD-S 1.6, learned from r²SCAN without spin), with D3(BJ) added. From 2 choices of reacting atoms it relaxed 105 poses with the bonds half made, tried to climb from 18 of them to saddles, and drove the bonds from 10 other starts, and found 13 paths, repeats included. The choices were of these sorts: the molecule's H atom bonds to the surface group's H atom, and the rest of the molecule stays on the surface; the molecule's Si atom gives one of its own H atoms to the leaving group, and takes the surface's. 3 of the lowest paths were then tried in DFT. The record gives one that runs downhill from the gas if there is one, and otherwise the lowest, preferring those without side reactions. Each saddle has a negative curvature in DFT, and was followed down on both sides. A lower path, or another reaction altogether, may exist. Any barrier between the gas and the path's start wasn't searched for in DFT.", "zero_point_terms": "They are harmonic, from the vibrations of 10 atoms at and around the reacting bonds, with all the others held. Each is for r²SCAN+rVV10's own states, and needn't suit a method whose value is between others.", "warnings": "The optimiser's points go through the program's interface for dynamics, which can warn of a trajectory's energy whenever the search jumps to an unrelated structure. A real change of electronic state at a given structure shows against its single point, and is then listed as a doubt."}, "known_errors": ["This sort of step hasn't been checked against measurements. Where 17 of our saddles' energies from the gas were set against experiments, mostly for small molecules on silicon and metals, r²SCAN+rVV10 was off by 0.38 eV on average (70% of their mean size), and too low in 16. On the same structures the error was 0.30 eV (55%) in rev-vdW-DF2, 0.28 eV (51%) in RPBE.", "In 94 random steps of this kind, a second search with two to four times the tries found a path more than 0.1 eV lower, or one with no barrier, in 6, where barriers averaged 1.0 eV. Six slower ones hadn't ended, and neither search can find a mechanism that wasn't among its routes.", "On our structures, mostly of non-metals, VASP's single points repeated 133 of r²SCAN+rVV10's barriers to 0.008 eV on average (1% of their mean size), and 159 reaction energies to 0.012 eV (1%). A finer k-mesh moved such values by under 0.01 eV on average (under 1%), and by 0.17 eV at most.", "Energies are electronic ones, extrapolated to no smearing, with no zero-point, thermal or entropy terms and no spin–orbit coupling. They hold for this slab and coverage, and the slab's size wasn't varied for this case."], "doubts": ["Some of these results are doubtful; see the notes after them."], "reacting_bonds": {"site_and_mechanism": "the molecule's Si atom gives one of its own H atoms to the leaving group, and takes the surface's", "bonds_to_form": ["Si127–Ga6", "Si127–H125", "H129–H128"], "bonds_to_break": ["Si127–H128", "Si127–H129", "Ga6–H125"]}, "outcome": "Two saddles were found on the path.", "values": [{"quantity": "barrier, for a part of the step", "definition": "The energy of saddle 2 less that of the path's start. It's the path's largest rise from a minimum to a later saddle.", "eV": {"r²SCAN+rVV10": 1.03, "HSE06-D3(BJ)": 1.06, "rev-vdW-DF2": 1.02, "RPBE": 1.11, "ωB97M-V": 1.4}, "agreement": "The slab's 4 methods with dispersion span 0.38 eV, or 37% of r²SCAN+rVV10's value.", "zero_point_term_to_add_eV": {"r²SCAN+rVV10": -0.07}}, {"quantity": "saddle's energy from the gas, for a part of the step", "definition": "The energy of saddle 2 less that of the reactants apart. It's negative where the saddle lies below the gas's level.", "eV": {"r²SCAN+rVV10": 0.42, "HSE06-D3(BJ)": 0.37, "rev-vdW-DF2": 0.48, "RPBE": 1.09, "ωB97M-V": 0.76}, "agreement": "The slab's 4 methods with dispersion agree on the sign, and span 0.39 eV, or 93% of r²SCAN+rVV10's value. RPBE, without dispersion, has the same sign as r²SCAN+rVV10.", "zero_point_term_to_add_eV": {"r²SCAN+rVV10": -0.03}}, {"quantity": "reverse barrier, for a part of the step", "definition": "The energy of saddle 2 less that of the path's end. It's the largest such rise on the way back from the path's end.", "eV": {"r²SCAN+rVV10": 0.82, "HSE06-D3(BJ)": 0.9, "rev-vdW-DF2": 0.83, "RPBE": 0.9, "ωB97M-V": 1.18}, "agreement": "The slab's 4 methods with dispersion span 0.36 eV, or 44% of r²SCAN+rVV10's value.", "zero_point_term_to_add_eV": {"r²SCAN+rVV10": -0.02}}, {"quantity": "adsorption energy", "definition": "The energy of the path's start less that of the reactants apart. It's negative where the gas binds, before it reacts. Only places near the reacting sites were searched.", "eV": {"r²SCAN+rVV10": -0.62, "HSE06-D3(BJ)": -0.7, "rev-vdW-DF2": -0.54, "RPBE": -0.03, "ωB97M-V": -0.63}, "agreement": "The slab's 4 methods with dispersion agree on the sign, and span 0.16 eV, or 26% of r²SCAN+rVV10's value.", "zero_point_term_to_add_eV": {"r²SCAN+rVV10": 0.03}}, {"quantity": "reaction energy", "definition": "The energy of the products apart less that of the reactants apart. It's negative where the step releases energy. The surface after was relaxed from this path's end, and may not be in its lowest form.", "eV": {"r²SCAN+rVV10": -0.16, "HSE06-D3(BJ)": -0.28, "rev-vdW-DF2": -0.18, "RPBE": 0.15, "ωB97M-V": -0.15}, "agreement": "The slab's 4 methods with dispersion agree on the sign, and span 0.13 eV, or 81% of r²SCAN+rVV10's value. RPBE, without dispersion, has the opposite sign to r²SCAN+rVV10.", "zero_point_term_to_add_eV": {"r²SCAN+rVV10": -0.09}}, {"quantity": "reaction energy before anything leaves", "definition": "The energy of the path's end less that of the reactants apart.", "eV": {"r²SCAN+rVV10": -0.4, "HSE06-D3(BJ)": -0.53, "rev-vdW-DF2": -0.35, "RPBE": 0.19, "ωB97M-V": -0.41}, "agreement": "The slab's 4 methods with dispersion agree on the sign, and span 0.18 eV, or 45% of r²SCAN+rVV10's value. RPBE, without dispersion, has the opposite sign to r²SCAN+rVV10.", "zero_point_term_to_add_eV": {"r²SCAN+rVV10": -0.01}}, {"quantity": "desorption energy of what leaves", "definition": "The energy of the products apart less that of the path's end. It includes the surface's relaxation afterwards, and no barrier to it was searched for.", "eV": {"r²SCAN+rVV10": 0.24, "HSE06-D3(BJ)": 0.25, "rev-vdW-DF2": 0.17, "RPBE": -0.04, "ωB97M-V": 0.26}, "agreement": "The slab's 4 methods with dispersion agree on the sign, and span 0.09 eV, or 38% of r²SCAN+rVV10's value. RPBE, without dispersion, has the opposite sign to r²SCAN+rVV10.", "zero_point_term_to_add_eV": {"r²SCAN+rVV10": -0.08}}], "notes": ["Where two minima follow each other on the path, the saddle between them wasn't located. They can differ in conformation or in bonding.", "No rate is given, since the barrier or the vibrations that were calculated don't support one."], "states": {"about": "All of these are r²SCAN+rVV10's, unless a key names another method. An atom's number is its place in the cell, and a bonded neighbour is any atom within about 1.3 times the sum of the covalent radii, which at a saddle can be a mere contact. Energies count from the surface before the step, with any arriving gas far away. An imaginary wavenumber is from DFT's curvature along a direction that the optimiser's model gave, so its size is a lower limit. Stiff vibrations are the harmonic ones above 1300 cm⁻¹, of the atoms around the reacting bonds alone. A slab's gap and edges are those of the whole thin slab at its k-points, surface states and underside included, so they aren't the material's own. Those points omit Γ, so they can overstate even the slab's gap, and serve only to compare states. Where a molecule has no bound empty level, its LUMO is a state of its box. The dipole is the whole cell's, and is positive where its positive end is on top.", "in_order": [{"state": "the surface before the step", "is": "a minimum", "lengths_Å": {"Ga6–H125": 1.55}, "stiff_vibrations_per_cm": [1991], "bonded_neighbours_Å": {"Ga6": "H125 1.55, N17 1.96, N16 1.98, N20 1.99", "H125": "Ga6 1.55"}, "bader_charges_e": {"Ga6": 1.49, "H125": -0.37}, "gap_eV": {"r²SCAN+rVV10": 3.24, "HSE06-D3(BJ)": 4.14}, "band_edges_from_the_vacuum_eV": {"r²SCAN+rVV10": {"highest_filled": -7.14, "lowest_empty": -3.9}, "HSE06-D3(BJ)": {"highest_filled": -7.67, "lowest_empty": -3.53}}, "dipole_e_Å": 0.63}, {"state": "the arriving gas", "is": "a molecule of SiH₄", "lengths_Å": {"H129–H128": 2.42, "Si127–H128": 1.48, "Si127–H129": 1.48}, "stiff_vibrations_per_cm": [2237, 2242, 2242, 2243], "bonded_neighbours_Å": {"Si127": "H130 1.48, H129 1.48, H128 1.48, H131 1.48", "H128": "Si127 1.48", "H129": "Si127 1.48"}, "bader_charges_e": {"Si127": 2.77, "H128": -0.69, "H129": -0.69}, "homo_lumo_gap_eV": {"r²SCAN+rVV10": 8.8, "HSE06-D3(BJ)": 9.0}}, {"state": "the path's start", "is": "a minimum", "energy_eV": -0.62, "lengths_Å": {"Si127–Ga6": 4.38, "Si127–H125": 3.45, "H129–H128": 2.39, "Si127–H128": 1.53, "Si127–H129": 1.47, "Ga6–H125": 1.56}, "stiff_vibrations_per_cm": [1951, 2093, 2266, 2294, 2296], "bonded_neighbours_Å": {"Ga6": "H125 1.56, N17 1.96, N16 1.98, N20 1.98", "H125": "Ga6 1.56", "Si127": "H131 1.47, H130 1.47, H129 1.47, H128 1.53", "H128": "Si127 1.53, Ga1 1.88", "H129": "Si127 1.47"}, "bader_charges_e": {"Ga6": 1.5, "H125": -0.39, "Si127": 2.76, "H128": -0.68, "H129": -0.67, "sum over the atoms from the gas": 0.07}, "gap_eV": {"r²SCAN+rVV10": 3.24, "HSE06-D3(BJ)": 4.14}, "dipole_e_Å": 1.02, "other_bonds_since_the_reactants": "Ga1–H128 formed"}, {"state": "saddle 1", "is": "a saddle", "energy_eV": 0.04, "lengths_Å": {"Si127–Ga6": 3.36, "Si127–H125": 1.76, "H129–H128": 2.15, "Si127–H128": 1.8, "Si127–H129": 1.48, "Ga6–H125": 1.69}, "angles_deg": {"H128–Si127–Ga6": 67, "H129–Si127–Ga6": 136, "H125–Ga6–Si127": 13, "H128–Si127–H125": 78, "H129–Si127–H125": 147, "Ga6–H125–Si127": 154, "Si127–H128–H129": 43, "Si127–H129–H128": 56}, "imaginary_wavenumber_per_cm": 299, "stiff_vibrations_per_cm": [1556, 1743, 2188, 2205, 2256], "bonded_neighbours_Å": {"Ga6": "H125 1.69, N16 1.92, N17 1.92, N20 1.94", "H125": "Ga6 1.69, Si127 1.76", "Si127": "H130 1.48, H129 1.48, H131 1.49, H125 1.76, H128 1.80", "H128": "Ga1 1.67, Si127 1.80", "H129": "Si127 1.48"}, "bader_charges_e": {"Ga6": 1.57, "H125": -0.54, "Si127": 2.68, "H128": -0.52, "H129": -0.67}, "gap_eV": {"r²SCAN+rVV10": 3.12, "HSE06-D3(BJ)": 3.99}, "dipole_e_Å": 0.8, "other_bonds_since_the_reactants": "Ga1–H128 formed"}, {"state": "intermediate 1", "is": "a minimum", "energy_eV": -0.54, "lengths_Å": {"Si127–Ga6": 3.27, "Si127–H125": 1.52, "H129–H128": 4.49, "Si127–H128": 4.29, "Si127–H129": 1.47, "Ga6–H125": 1.95}, "other_bonds_since_the_reactants": "Ga1–H128 formed"}, {"state": "intermediate 2", "is": "a minimum", "energy_eV": -0.54, "lengths_Å": {"Si127–Ga6": 3.25, "Si127–H125": 1.49, "H129–H128": 3.05, "Si127–H128": 4.18, "Si127–H129": 1.53, "Ga6–H125": 3.43}, "other_bonds_since_the_reactants": "Ga1–H128 and Ga6–H129 formed"}, {"state": "saddle 2", "is": "a saddle", "energy_eV": 0.42, "lengths_Å": {"Si127–Ga6": 2.65, "Si127–H125": 1.5, "H129–H128": 1.07, "Si127–H128": 2.79, "Si127–H129": 1.8, "Ga6–H125": 2.8}, "angles_deg": {"H128–Si127–Ga6": 66, "H129–Si127–Ga6": 56, "H125–Ga6–Si127": 32, "H128–Si127–H125": 146, "H129–Si127–H125": 135, "Ga6–H125–Si127": 69, "Si127–H128–H129": 18, "Si127–H129–H128": 152}, "imaginary_wavenumber_per_cm": 787, "stiff_vibrations_per_cm": [1418, 2119, 2251, 2268], "bonded_neighbours_Å": {"Ga6": "N16 1.92, N17 1.93, N20 1.95, Si127 2.65", "H125": "Si127 1.50", "Si127": "H130 1.48, H131 1.48, H125 1.50, H129 1.80, Ga6 2.65", "H128": "Ga1 1.72", "H129": "Si127 1.80"}, "bader_charges_e": {"Ga6": 1.46, "H125": -0.67, "Si127": 2.13, "H128": -0.29, "H129": -0.11}, "gap_eV": {"r²SCAN+rVV10": 3.17, "HSE06-D3(BJ)": 4.04}, "dipole_e_Å": 0.86, "other_bonds_since_the_reactants": "Ga1–H128 formed"}, {"state": "the path's end", "is": "a minimum", "energy_eV": -0.4, "lengths_Å": {"Si127–Ga6": 2.41, "Si127–H125": 1.5, "H129–H128": 0.76, "Si127–H128": 4.17, "Si127–H129": 3.42, "Ga6–H125": 3.09}, "stiff_vibrations_per_cm": [2101, 2221, 2229, 4215], "bonded_neighbours_Å": {"Ga6": "N17 1.97, N16 1.99, N20 2.00, Si127 2.41", "H125": "Si127 1.50", "Si127": "H130 1.48, H131 1.48, H125 1.50, Ga6 2.41", "H128": "H129 0.76", "H129": "H128 0.76"}, "bader_charges_e": {"Ga6": 1.2, "H125": -0.69, "Si127": 1.97, "H128": 0.03, "H129": -0.01}, "gap_eV": {"r²SCAN+rVV10": 3.21, "HSE06-D3(BJ)": 3.98}, "dipole_e_Å": 0.75}, {"state": "the surface after the step", "is": "a minimum", "lengths_Å": {"Si127–Ga6": 2.4, "Si127–H125": 1.51, "Ga6–H125": 3.08}, "stiff_vibrations_per_cm": [2082, 2227, 2235], "bonded_neighbours_Å": {"Ga6": "N17 1.97, N16 1.99, N20 2.00, Si127 2.40", "H125": "Si127 1.51", "Si127": "H130 1.48, H131 1.48, H125 1.51, Ga6 2.40"}, "bader_charges_e": {"Ga6": 1.2, "H125": -0.69, "Si127": 1.98}, "gap_eV": {"r²SCAN+rVV10": 3.13, "HSE06-D3(BJ)": 3.9}, "band_edges_from_the_vacuum_eV": {"r²SCAN+rVV10": {"highest_filled": -6.97, "lowest_empty": -3.84}, "HSE06-D3(BJ)": {"highest_filled": -7.39, "lowest_empty": -3.49}}, "dipole_e_Å": 0.68}, {"state": "the leaving gas", "is": "a molecule of H₂", "lengths_Å": {"H129–H128": 0.74}, "stiff_vibrations_per_cm": [4429], "bonded_neighbours_Å": {"H128": "H129 0.74", "H129": "H128 0.74"}, "bader_charges_e": {"H128": 0.0, "H129": 0.0}, "homo_lumo_gap_eV": {"r²SCAN+rVV10": 10.91, "HSE06-D3(BJ)": 11.49}}]}, "structures": {"about": "Positions in Å of the reacting groups and the atoms that hold them, with the vacuum along +z. The slab is periodic in its plane, so two bonded atoms may be printed a cell apart. The minima and saddles are r²SCAN+rVV10's.", "the path's start": "Ga1 3.67 0.00 16.17; Ga6 3.65 3.16 16.51; N16 4.60 1.60 15.76; N17 1.84 3.18 15.76; N20 4.60 4.74 15.77; H125 3.68 3.13 18.07; Si127 3.66 0.02 19.57; H128 3.66 0.01 18.04; H129 3.79 -1.39 19.98; H130 4.82 0.85 19.95; H131 2.37 0.62 19.96", "saddle 1": "Ga1 3.66 0.03 16.35; Ga6 3.65 3.12 16.33; N16 4.62 1.59 15.71; N17 1.83 3.18 15.74; N20 4.59 4.74 15.80; H125 3.55 2.69 17.96; Si127 3.22 1.60 19.30; H128 3.58 0.45 17.96; H129 2.45 0.44 19.80; H130 4.62 1.57 19.79; H131 2.50 2.78 19.84", "saddle 2": "Ga1 3.67 0.03 16.34; Ga6 3.67 3.13 16.34; N16 4.62 1.60 15.70; N17 1.83 3.17 15.77; N20 4.60 4.74 15.78; H125 3.59 4.69 18.67; Si127 3.62 3.23 18.99; H128 3.62 0.64 17.95; H129 3.61 1.71 18.03; H130 4.85 2.95 19.77; H131 2.40 2.91 19.76", "the path's end": "Ga1 3.67 0.00 16.10; Ga6 3.64 3.19 16.54; N16 4.59 1.61 15.79; N17 1.83 3.17 15.76; N20 4.61 4.75 15.74; H125 3.63 5.20 18.90; Si127 3.65 3.69 18.90; H128 3.70 -0.45 18.38; H129 3.67 0.31 18.38; H130 4.87 3.27 19.63; H131 2.46 3.22 19.64"}, "notes_on_the_results": {"doubts": ["Ga6–H125 parted between intermediate 1 and intermediate 2, where no saddle was located, so the saddles given are those of other parts of the step."]}, "run_times": ["relaxations with the learned potential PET-MAD and D3(BJ) (126 atoms): 36 s on 8 vCPUs (AMD EPYC).", "search for the step's paths with the learned potential PET-MAD and D3(BJ) (131 atoms): 2,997 s on 16 vCPUs (Intel Xeon).", "r²SCAN+rVV10 relaxation in our DFT code, with the learned potential PET-MAD choosing the steps, 3 runs (126 to 131 atoms): 61 to 62 s each on 16 vCPUs (AMD EPYC).", "r²SCAN+rVV10 single point in our DFT code, with a search for lower electronic states, 9 runs (126 to 131 atoms): 111 to 205 s each on 16 vCPUs (AMD EPYC, Intel Xeon).", "r²SCAN+rVV10 relaxation of a molecule in our DFT code, with the learned potential PET-MAD choosing the steps, 2 runs (2 to 5 atoms): 13 to 28 s each on 8 vCPUs (AMD EPYC).", "r²SCAN+rVV10 single point of a molecule in our DFT code, with a search for lower electronic states, 2 runs (2 to 5 atoms): 17 to 20 s each on 8 vCPUs (AMD EPYC).", "r²SCAN+rVV10 search for saddles and their ends in our DFT code, with the learned potential PET-MAD choosing the steps (131 atoms): 2,063 s on 16 vCPUs (AMD EPYC).", "rev-vdW-DF2 single point of a molecule in our DFT code, with a search for lower electronic states, 2 runs (2 to 5 atoms): 16 to 18 s each on 8 vCPUs (AMD EPYC).", "RPBE single point of a molecule in our DFT code, with a search for lower electronic states, 2 runs (2 to 5 atoms): 8 to 10 s each on 8 vCPUs (AMD EPYC).", "HSE06-D3(BJ) single point of a molecule in our DFT code, with a search for lower electronic states, 2 runs (2 to 5 atoms): 15 to 21 s each on 8 vCPUs (AMD EPYC).", "ωB97M-V single point of a molecule in our DFT code, with a search for lower electronic states, 2 runs (2 to 5 atoms): 38 to 58 s each on 8 vCPUs (AMD EPYC).", "rev-vdW-DF2 single point in our DFT code, with a search for lower electronic states (126 atoms): 79 s on 16 vCPUs (AMD EPYC).", "RPBE single point in our DFT code, with a search for lower electronic states (126 atoms): 74 s on 16 vCPUs (AMD EPYC).", "HSE06-D3(BJ) single point in our DFT code, with a search for lower electronic states (126 atoms): 25 s on one H200.", "ωB97M-V single point in our DFT code, with a search for lower electronic states (126 atoms): 67 s on one H200.", "rev-vdW-DF2 single points on 5 structures in our DFT code, with a search for lower electronic states (131 atoms): 508 s on 16 vCPUs (AMD EPYC).", "RPBE single points on 5 structures in our DFT code, with a search for lower electronic states (131 atoms): 364 s on 16 vCPUs (AMD EPYC).", "HSE06-D3(BJ) single points on 5 structures in our DFT code, with a search for lower electronic states (131 atoms): 117 s on one H200.", "ωB97M-V single points on 5 structures in our DFT code, with a search for lower electronic states (131 atoms): 296 s on one H200.", "r²SCAN+rVV10 force constants by finite differences in our DFT code, 6 runs (126 to 131 atoms): 372 to 739 s each on 16 vCPUs (AMD EPYC).", "r²SCAN+rVV10 force constants by finite differences in our DFT code, 2 runs (2 to 5 atoms): 31 to 80 s each on 8 vCPUs (AMD EPYC)."]}